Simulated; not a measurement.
{"series": "Re on La's site in different crystals", "what_changes": "the host, in order of its band gap", "about": "These values are gathered from the members' own records, and the series may have further members that aren't given here. A pair of members is compared in the methods that have both. The methods disagree on it if two put it in opposite orders, each by more than any stated margin, and it's otherwise too close to tell if one is within that margin. Signs are counted likewise. A percentage is null where the mean size is within the margin. Agreement between methods doesn't show that they're right.", "quantities": [{"quantity": "the donor level, at which it stops being positive, in eV below the conduction-band bottom", "methods_and_checks": ["Each member is one guest atom in a supercell at one k-point, corrected for the cell's size, and usually by a larger cell in r²SCAN, which in narrow gaps has four. With VASP its structures were searched for in PBEsol and relaxed in r²SCAN, with rVV10 where that is named. The hybrids HSE06 and DD-RSH-CAM, in our DFT code, start mainly from those and from each other's, and r²SCAN's levels are set against HSE06's band edges, so the three aren't independent. Spin–orbit coupling is left out. Where an element has several sites, members may be on different ones. A value that isn't settled is left out, and the members' own records have further doubts. On 104 measured levels r²SCAN was 14% of the gap off on average, which passed our mark. It missed on 3d metals on a site and in Ge. On 105 measured levels HSE06 was 13% of the gap off on average, which passed our mark. It missed on 3d metals on a site, on interstitials and in Ge. On 98 measured levels DD-RSH-CAM was 16% of the gap off on average, which passed our mark. It missed on 3d metals on a site, on interstitials, in Ge, on single acceptors, on interstitial hydrogen and on 3d metals. The tests of the method as it's run here weren't blind: the calculation, and our rules for which values count, were refined after results on those cases had been seen, though nothing was fitted to them. In earlier blind tests against measurement, all three passed our mark on hydrogen and missed it on single donors, and r²SCAN passed it on 3d metals and missed it on single acceptors. A level in the gap is never negative, so the tally of signs says nothing here."], "members": [{"member": "La2O3 (Ia-3)", "r²SCAN": 1.65, "HSE06": 1.66, "DD-RSH-CAM": 1.95}, {"member": "La2O3 (P-3m1)", "note": "It is (+2/0) in each method.", "r²SCAN": 2.16, "HSE06": 2.09, "DD-RSH-CAM": 2.45}, {"member": "LaAlO3 (R-3c)", "note": "HSE06 isn't given the part of the larger supercell's change that it has already gained.", "r²SCAN": 2.1, "HSE06": 2.23, "DD-RSH-CAM": 2.37}], "agreement": {"margin": 0.05, "all methods": {"on_each_member's_sign": {"agree": 3, "disagree": 0}, "on_each_pair's_order": {"agree": 2, "disagree": 1}}, "HSE06 against r²SCAN": {"on_each_member's_sign": {"agree": 3, "disagree": 0}, "on_each_pair's_order": {"agree": 2, "disagree": 1}, "mean_difference": 0.0233, "mean_absolute_difference_as_percent_of_the_mean_size": 3.6, "mean_absolute_difference_in_changes_between_members_as_percent_of_their_mean_size": 39.2}, "DD-RSH-CAM against r²SCAN": {"on_each_member's_sign": {"agree": 3, "disagree": 0}, "on_each_pair's_order": {"agree": 3, "disagree": 0}, "mean_difference": 0.287, "mean_absolute_difference_as_percent_of_the_mean_size": 14.6, "mean_absolute_difference_in_changes_between_members_as_percent_of_their_mean_size": 5.9}}}, {"quantity": "the acceptor level, at which it turns negative, in eV above the valence-band top", "methods_and_checks": ["Each member is one guest atom in a supercell at one k-point, corrected for the cell's size, and usually by a larger cell in r²SCAN, which in narrow gaps has four. With VASP its structures were searched for in PBEsol and relaxed in r²SCAN, with rVV10 where that is named. The hybrids HSE06 and DD-RSH-CAM, in our DFT code, start mainly from those and from each other's, and r²SCAN's levels are set against HSE06's band edges, so the three aren't independent. Spin–orbit coupling is left out. Where an element has several sites, members may be on different ones. A value that isn't settled is left out, and the members' own records have further doubts. On 104 measured levels r²SCAN was 14% of the gap off on average, which passed our mark. It missed on 3d metals on a site and in Ge. On 105 measured levels HSE06 was 13% of the gap off on average, which passed our mark. It missed on 3d metals on a site, on interstitials and in Ge. On 98 measured levels DD-RSH-CAM was 16% of the gap off on average, which passed our mark. It missed on 3d metals on a site, on interstitials, in Ge, on single acceptors, on interstitial hydrogen and on 3d metals. The tests of the method as it's run here weren't blind: the calculation, and our rules for which values count, were refined after results on those cases had been seen, though nothing was fitted to them. In earlier blind tests against measurement, all three passed our mark on hydrogen and missed it on single donors, and r²SCAN passed it on 3d metals and missed it on single acceptors. A level in the gap is never negative, so the tally of signs says nothing here."], "members": [{"member": "La2O3 (Ia-3)", "r²SCAN": 3.79, "HSE06": 3.9, "DD-RSH-CAM": 4.66}, {"member": "La2O3 (P-3m1)", "r²SCAN": 3.33, "HSE06": 3.42, "DD-RSH-CAM": 3.96}, {"member": "LaAlO3 (R-3c)", "note": "HSE06 isn't given the part of the larger supercell's change that it has already gained.", "r²SCAN": 4.07, "HSE06": 4.13, "DD-RSH-CAM": 4.7}], "agreement": {"margin": 0.05, "all methods": {"on_each_member's_sign": {"agree": 3, "disagree": 0}, "on_each_pair's_order": {"agree": 2, "disagree": 0, "too_close_to_tell": 1}}, "HSE06 against r²SCAN": {"on_each_member's_sign": {"agree": 3, "disagree": 0}, "on_each_pair's_order": {"agree": 3, "disagree": 0}, "mean_difference": 0.0867, "mean_absolute_difference_as_percent_of_the_mean_size": 2.3, "mean_absolute_difference_in_changes_between_members_as_percent_of_their_mean_size": 6.8}, "DD-RSH-CAM against r²SCAN": {"on_each_member's_sign": {"agree": 3, "disagree": 0}, "on_each_pair's_order": {"agree": 2, "disagree": 0, "too_close_to_tell": 1}, "mean_difference": 0.71, "mean_absolute_difference_as_percent_of_the_mean_size": 19.0, "mean_absolute_difference_in_changes_between_members_as_percent_of_their_mean_size": 32.4}}}, {"quantity": "formation energy from the elements at 0 K, with the Fermi level in mid-gap, in eV", "methods_and_checks": ["The guest comes from its element at 0 K, and any atom that it replaces returns to its own, so no compound limits their chemical potentials. The Fermi level is in the middle of HSE06's gap, and each method has its own lowest charge there. The elements have r²SCAN's structures and magnetic orders in each method, but for weak moments and moves worth under 0.05 eV, and any change that r²SCAN found in a larger supercell is added in each. Unless it's noted otherwise, the r²SCAN and rev-vdW-DF2 values are VASP's, shifted by our DFT code's difference from it on single points in r²SCAN. The HSE06 value comes from the same code and supercells as its levels, with no dispersion forces. The rev-vdW-DF2 value comes from single points in VASP on r²SCAN's structures and spins, at each charge within 0.5 eV of the lowest in r²SCAN. HSE06's and rev-vdW-DF2's formation energies haven't been checked against measurements."], "members": [{"member": "La2O3 (Ia-3)", "note": "The charge in mid-gap is +2 in r²SCAN, +3 in HSE06, +2 in rev-vdW-DF2. HSE06's value rests on elemental La and Re, and a hybrid is poorly suited to a metal with partly filled d bands. The shift of VASP's values is 0.47 eV downwards.", "r²SCAN": 6.38, "HSE06": 6.35, "rev-vdW-DF2": 6.71}, {"member": "La2O3 (P-3m1)", "note": "HSE06's value rests on elemental La and Re, and a hybrid is poorly suited to a metal with partly filled d bands. The shift of VASP's values is 0.51 eV downwards.", "r²SCAN": 6.84, "HSE06": 6.71, "rev-vdW-DF2": 7.18}, {"member": "LaAlO3 (R-3c)", "note": "HSE06's value rests on elemental La and Re, and a hybrid is poorly suited to a metal with partly filled d bands. The shift of VASP's values is 0.33 eV downwards. HSE06 isn't given the part of the larger supercell's change that it has already gained.", "r²SCAN": 10.01, "HSE06": 9.76, "rev-vdW-DF2": 9.98}], "agreement": {"margin": 0.1, "all methods": {"on_each_member's_sign": {"agree": 3, "disagree": 0}, "on_each_pair's_order": {"agree": 3, "disagree": 0}}, "HSE06 against r²SCAN": {"on_each_member's_sign": {"agree": 3, "disagree": 0}, "on_each_pair's_order": {"agree": 3, "disagree": 0}, "mean_difference": -0.137, "mean_absolute_difference_as_percent_of_the_mean_size": 1.8, "mean_absolute_difference_in_changes_between_members_as_percent_of_their_mean_size": 6.1}, "rev-vdW-DF2 against r²SCAN": {"on_each_member's_sign": {"agree": 3, "disagree": 0}, "on_each_pair's_order": {"agree": 3, "disagree": 0}, "mean_difference": 0.213, "mean_absolute_difference_as_percent_of_the_mean_size": 3.0, "mean_absolute_difference_in_changes_between_members_as_percent_of_their_mean_size": 10.2}}}]}